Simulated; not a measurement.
{"formula": "Ca5(BO3)3F", "space_group": "Cm", "property": "doping limits", "method": {"name": "r²SCAN supercells of the charged native defects, at one k-point, corrected for their size, and set against HSE06's band edges", "program": "VASP 6.6.1, with our DFT code for the band edges and the permittivity, and pydefect 0.10.1 for the correction", "known_error": "Where two crystals' limits differed by 0.75 eV or more, the one with the lower value had reached the higher measured carrier density in 26 of 26 p-type pairs, mostly against three oxides, and 36 of 47 n-type ones, and in wide gaps the limits can be too hopeful by 0.7 eV or more."}, "notes": ["The limits are from vacancies of Ca, B, O and F; the vacancy of a whole BO₃ ion; interstitial Ca, B, O and F; the antisites F on O, F on Ca, F on B, O on Ca, O on B, Ca on F, Ca on O, B on F, B on O and O on F. Of the sites of O, only three were calculated. Net charges are in brackets, with any spin. With its electrons paired, each is taken at its usual charges, or, if it has none, at growing charges of both signs, up to one that is too great for it, and beyond 4 only as far as its ions' full charges lead. Unpaired electrons are tried where one of those states has a level for them. A listed state needn't be the defect's stable one anywhere in the gap, and at a high charge may include carriers that the host traps beside it. No molecular ion was calculated as an interstitial. The supercell has 72 atoms, and its images lie 9.7 Å apart. There, at one mean-value k-point, away from Γ, VASP relaxed 187 defect structures with PBEsol, and then, with r²SCAN, each defect's best at each charge that it held. A relaxation stops, often at its first step in the second functional, once it is predicted to gain under 4 meV more in the first or 8 meV in the second, and that gain is counted. One that runs out of steps may have up to 50 meV left. The size correction (after Kumagai and Oba) uses a static permittivity of 7.2 to 14.9 by axis.", "A limit is the Fermi level at which the first of these native defects costs nothing, and says nothing of whether a dopant dissolves or is shallow. The growth may be as rich in F as the element is at 0 K, and isn't limited by the hot gas.", "The remaining notes are on the crystal's structure and ground state.", "The gap in r²SCAN is typically 20 to 30% too narrow, by our tests."], "caution": "Some of these results are doubtful; see the notes after them.", "values": {"host_band_gap_eV": 6.04, "p_type_limit_above_valence_band_eV": null, "n_type_limit_below_conduction_band_eV": null, "growth_for_these_limits": "the best for each doping", "are_only_lower_bounds": true}, "structure": {"cell": {"a": 8.122, "b": 16.041, "c": 3.534, "beta": 100.77}, "sites": [["Ca", "2a", 0, 0, 0], ["Ca", "4b", 0.112, 0.3824, 0.2933], ["Ca", "4b", 0.235, 0.1783, 0.6357], ["B", "2a", 0.3542, 0, 0.6758], ["B", "4b", 0.4194, 0.304, 0.0495], ["O", "2a", 0.1822, 0, 0.5869], ["O", "4b", 0.0569, 0.1453, 0.06], ["O", "4b", 0.2639, 0.3272, 0.8476], ["O", "4b", 0.4321, 0.2282, 0.2368], ["O", "4b", 0.4413, 0.0742, 0.7212], ["F", "2a", 0.7952, 0, 0.3928]], "relaxed_in": "r²SCAN", "starting_structure": "a measured one from the Crystallography Open Database"}, "ground_state": {"method": "r²SCAN", "program": "our DFT code", "energy_above_hull_meV_per_atom": 4, "magnetic_order": "none"}, "notes_on_the_results": {"notes": ["Aligned by the mean electrostatic potential, HSE06's valence-band top lies 0.81 eV below r²SCAN's, and its conduction-band bottom 0.34 eV above r²SCAN's, whose gap is 4.90 eV with the supercell's settings. HSE06 can make a gap this wide too narrow, and both limits too hopeful. In our tests the limits were up to 0.7 eV too hopeful in main-group oxides and nitrides, and the gaps fell shortest in salts, while those of titanates and a tantalate were about right. The chemical potentials are bounded by the crystal's competing phases, calculated in our DFT code with r²SCAN at 0 K, and by O₂ at 1000 K and 1 bar, with free energies from CODATA and the NIST-JANAF tables. Any lower form of its own formula is ignored. These energies put the crystal 4 meV per atom above its competing phases of other formulas, which is within the functional's error, so it is taken as level with them, which narrows the chemical potentials' range or fixes them.", "p-type limit: not settled, since the whole cell rearranged around one form of Ca on F (3+) and one form of Ca on O (4+), which might pin first. The structures that did settle put it at 0.55 eV or more, counted from the valence-band top into the gap. With the Fermi level at that value, the BO₃ vacancy (3+) and F on O (+) cost nothing. This is with chemical potentials, counted from the elements at 0 K, of −5.47 eV for Ca, −5.80 eV for B, −1.10 eV for O and −3.63 eV for F, in equilibrium with O₂ gas at 1000 K and 1 bar, solid CaF₂ from the Materials Project and solid Ca₃(BO₃)₂ from the Materials Project.", "In that growth, with the Fermi level at the valence-band top, the formation energies, in the order in which the donors would pin it, are −1.65 eV for the BO₃ vacancy (3+), −0.55 eV for F on O (+), −0.88 eV for the O vacancy (2+), −0.69 eV for interstitial B (3+), −0.73 eV for Ca on O (4+), −0.05 eV for the F vacancy (+), −0.02 eV for interstitial Ca (2+), 0.43 eV for B on O (5+), 1.26 eV for Ca on F (3+), 1.10 eV for the BO₃ vacancy (2+, spin 1/2), 2.44 eV for B on O (4+, spin 1/2), 2.70 eV for Ca on O (3+, spin 1/2), 3.52 eV for B on O (3+), 4.82 eV for B on F (3+, spin 1/2), 2.08 eV for the O vacancy (+, spin 1/2), 5.34 eV for Ca on O (2+), 6.21 eV for B on F (2+), 6.35 eV for B on O (2+, spin 1/2), 3.49 eV for O on B (+), 4.58 eV for interstitial Ca (+, spin 1/2), 6.23 eV for F on B (+, spin 1/2), 7.69 eV for Ca on F (+), 9.84 eV for B on O (+) and 10.85 eV for B on F (+, spin 1/2). For a lower form of Ca on F (+), Ca on F (2+), a lower form of B on F (2+) and B on F (4+) there is only a rough estimate from PBEsol, by which each would pin the Fermi level later. Around the BO₃ vacancy (3+), its 5 nearest Ca (at first 2.74 to 3.24 Å away) move by 0.2 to 0.5 Å outwards, counted from where the ion's middle was.", "n-type limit: not settled, since the whole cell rearranged around one form of O on Ca (4−), which might pin first. The structures that did settle put it at 1.44 eV or more, counted from the conduction-band bottom into the gap. With the Fermi level at that value, O on F (−) costs nothing. This is with chemical potentials, counted from the elements at 0 K, of −2.53 eV for Ca, −0.14 eV for B, −4.46 eV for O and −5.10 eV for F, in equilibrium with solid CaF₂ from the Materials Project, solid Ca₃(BO₃)₂ from the Materials Project, solid CaB₆ from the Materials Project and solid B₆O from the Materials Project.", "In that growth, with the Fermi level at the conduction-band bottom, the formation energies, in the order in which the acceptors would pin it, are −1.44 eV for O on F (−), −2.38 eV for the Ca vacancy (2−), −1.81 eV for interstitial O (2−), −2.35 eV for F on Ca (3−), −0.76 eV for interstitial F (−), −1.48 eV for O on Ca (4−), 0.50 eV for O on Ca (3−, spin 1/2), 0.98 eV for the B vacancy (3−), 1.19 eV for B on O (3−), 1.37 eV for B on O (2−, spin 1/2), 1.00 eV for the F vacancy (−), 5.21 eV for B on F (4−), 2.64 eV for F on Ca (2−, spin 1/2), 4.03 eV for B on F (3−, spin 1/2), 3.06 eV for the B vacancy (2−, spin 1/2), 3.16 eV for O on Ca (2−), 3.48 eV for B on F (2−, spin 1), 7.56 eV for Ca on O (4−), 2.12 eV for interstitial O (−, spin 1/2), 6.46 eV for Ca on O (3−, spin 1/2), 6.08 eV for Ca on O (2−), 3.06 eV for B on O (−), 3.13 eV for the Ca vacancy (−, spin 1/2), 7.40 eV for O on B (2−, spin 1/2), 4.11 eV for B on F (−, spin 1/2), 6.75 eV for F on Ca (−), 6.79 eV for Ca on O (−, spin 1/2), 7.55 eV for O on Ca (−, spin 1/2), 8.16 eV for Ca on F (−), 10.13 eV for F on B (−, spin 1/2) and 10.21 eV for O on B (−). Where a defect costs more at a greater charge, by these energies it never takes that charge with the Fermi level in the gap. For a lower form of the B vacancy (3−), a lower form of F on Ca (3−), F on B (2−), F on B (4−), F on B (3−), a lower form of O on B (−), O on B (3−) and O on B (5−) there is only a rough estimate from PBEsol, by which each would pin the Fermi level later. O on F (−) has 4 Ca at 2.23 to 2.31 Å, where F had 4 Ca at 2.36 to 2.46 Å.", "Interstitial F (+), F on Ca (+), F on B (2+), O on Ca (2+), O on Ca (+), O on B (3+) and O on B (2+) are left out, since each doesn't hold that charge here, and takes electrons from the valence band or from distant atoms. Ca on F (3−) and Ca on F (2−) are left out, since each doesn't hold that charge here, and gives electrons to the conduction band or to distant atoms. Ca on O (+) is left out, since it gave no energy, so a limit may in truth lie deeper in the gap. Whether a defect holds a charge was tested only in PBEsol or r²SCAN, so a state that is left out might be held with the Fermi level between r²SCAN's band edge and HSE06's. A hole or an electron in a wide orbital that is made of a band's own states is taken to move with that band's edge from r²SCAN to HSE06. The formation energies above include that change, which is 0.81 eV for the Ca vacancy (−, spin 1/2) and 0.81 eV for F on Ca (2−, spin 1/2)."]}, "run_times": {"this_property": ["Our DFT code, r²SCAN single point (18 atoms, 48 k-points): 20 s on 4 vCPUs (Intel Xeon).", "Our DFT code, HSE06 single point with band energies (18 atoms, 24 k-points, bands at 1 k-point): 33 s on 16 vCPUs (AMD EPYC).", "Our DFT code, r²SCAN single point with band energies (18 atoms, 81 k-points, bands at 4 k-points): 35 s on 4 vCPUs (Intel Xeon).", "Our DFT code, r²SCAN DFPT Γ-point phonons, permittivity and Born charges with their ground state (18 atoms, 48 k-points, further k-points of its own for the field's response): 5 s on one H100 GPU.", "pydefect, finite-size charge corrections, 245 runs: 2 to 4 s each on 4 vCPUs, summing to 9.4 min.", "Our DFT code, r²SCAN DFPT permittivity and Born charges with their ground state (18 atoms, 48 k-points, further k-points of its own for the field's response): 16 s on 16 vCPUs (AMD EPYC).", "Our DFT code, RPA@r²SCAN dielectric matrix at one q-point with its ground state (18 atoms, 3 k-points, 943 empty bands, 150 eV screening cutoff): 42 s on 16 vCPUs (AMD EPYC).", "Our DFT code, DD-RSH-CAM single point (18 atoms, 24 k-points): 28 s on 16 vCPUs (AMD EPYC).", "Our DFT code, DD-RSH-CAM's screened stand-in single point with band energies (18 atoms, 24 k-points, bands at 1 k-point): 34 s on 16 vCPUs (AMD EPYC).", "Its runs, timed or not, include those on the perfect crystal, and any on an element, but not those behind its hull of competing phases."]}}